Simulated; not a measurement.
{"formula": "Ba4SrBr10", "space_group": "I4/m", "property": "orbital make-up of the electronic states", "method": {"name": "r²SCAN+rVV10, with Löwdin's projections of the states", "program": "our DFT code", "known_error": "In our tests on 61 crystals, our DFT code and VASP agreed within 0.05 eV on a centre and 1 point on a share nine times in ten, but another choice of orbitals often changes a share by 10 to 60% of itself, and typically moves a centre by 0.1 eV, or by 0.3 for an early metal's d and 0.7 for a metal's p."}, "notes": ["Our DFT code projects the states on free atoms' orbitals, made orthogonal by Löwdin's method, and our own script averages over energy, so counts and shares are approximate.", "A shell's centre is the mean energy of the middle 80% of its filled states, over all its element's atoms, and its marks are the means around their 10% and 90% points. Its count includes its share of the bonds, so a formally empty shell has one too.", "Energies are from the valence-band top, and states are counted down to −17 eV. A shell may have gaps between its marks, so its centre is a mean and needn't be a level. Weight in a distant band can pull a mark far out, and the centre too.", "The shares of the highest filled and the lowest empty state are means over any states that are degenerate with them. Those within 0.3 eV can differ, since a flatter band nearby can outweigh that state.", "The rest of the states lies in shells that aren't named, such as most elements' outer s, or in no orbital, as between the atoms. Most metals' empty p shells aren't projected on, so their neighbours' counts and shares take in part of that weight.", "The empty d shells of Ba and Sr are projected on for the shares, and not for the counts.", "The d shells of Ba and Sr are wide enough to take in part of the neighbours' states, so their weight in the filled states can be too high.", "These states are calculated without spin–orbit coupling, which would split Ba 5p and Br 4p.", "The remaining notes are on the crystal's structure and ground state.", "The gap of a halide in r²SCAN+rVV10 is typically 25 to 35% too narrow, by our tests."], "structure": {"cell": {"a": 12.019, "c": 7.606}, "sites": [["Ba", "8h", 0.2015, 0.3997, 0], ["Sr", "2a", 0, 0, 0], ["Br", "4d", 0, 0.5, 0.25], ["Br", "16i", 0.0982, 0.1957, 0.2443]], "relaxed_in": "r²SCAN+rVV10", "starting_structure": "a calculated one from the Alexandria database"}, "values": {"filled_shells": {"Ba 5p": {"electrons_per_atom": 6.0, "centre_eV": -11.14, "lower_mark_eV": -11.6, "upper_mark_eV": -10.9}, "Br 4p": {"electrons_per_atom": 5.8, "centre_eV": -1.16, "lower_mark_eV": -2.0, "upper_mark_eV": -0.3}}, "shares_within_0.3_eV_of_the_valence_band_top_percent": {"Br 4p": 97, "Ba 5d": 2, "the rest": 1}, "shares_within_0.3_eV_of_the_conduction_band_bottom_percent": {"Ba 5d": 68, "Br 4p": 6, "Sr 4d": 2, "the rest": 25}, "shares_of_the_highest_filled_state_percent": {"Br 4p": 99, "the rest": 1}, "shares_of_the_lowest_empty_state_percent": {"Ba 5d": 75, "Br 4p": 5, "Sr 4d": 2, "the rest": 19}}, "ground_state": {"method": "r²SCAN+rVV10", "program": "our DFT code", "energy_above_hull_meV_per_atom": 28, "magnetic_order": "none"}, "notes_on_the_results": {"notes": ["The highest energy at which Ba 5p holds most of the states is −10.78 eV, and the next band begins 8.25 eV above that."]}, "run_times": {"this_property": ["Our DFT code, r²SCAN+rVV10 single point with density of states, 2 runs (15 atoms, 4×4×4 k-mesh, 9×9×9 k-mesh for the density of states): 23 to 92 s each on 16 vCPUs.", "Of these, the runs added for the analysis of the shells (methods run: r²SCAN+rVV10) used 25 vCPU-minutes.", "Of these, the runs added for the analysis of the band edges (methods run: r²SCAN+rVV10) used 6.1 vCPU-minutes.", "A calculation may also rest on runs that weren't added for it."]}}